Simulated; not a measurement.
{"formula": "HoCr4Al8", "space_group": "I4/mmm", "property": "magnetic moments under pressure", "method": {"name": "r²SCAN, from cells of slightly less and more volume with the shape and atoms relaxed, at 0 K", "program": "our DFT code", "known_error": "In our tests of r²SCAN on three strongly magnetic metals, the net moment's fall with pressure was within 12% of the measured one in two of them, but three times too small in YFe₂, and in 29 crystals whose d ln m/d ln V was 1 or more, another meta-GGA found no magnetic order in half, and typically differed by a factor of two in the rest; none of those tests used our PAW files with 4f in the core."}, "notes": ["The remaining notes are on the crystal's structure and ground state.", "Ho is calculated as trivalent, with its 4f electrons held in the core, so their moment and levels are left out. Its PAW file is pslibrary's, regenerated with an added f projector that was set by agreement with VASP.", "r²SCAN can give a metal moments that are too large, or that the real one lacks, and can choose the wrong order."], "values": {"log_moment_slope_with_log_volume": 1.01, "hydrostatic_bulk_modulus_GPa": 97.7}, "structure": {"cell": {"a": 8.995, "c": 5.184}, "sites": [["Ho", "2a", 0, 0, 0], ["Cr", "8f", 0.25, 0.25, 0.25], ["Al", "8i", 0.3483, 0, 0], ["Al", "8j", 0.275, 0.5, 0]], "relaxed_in": "r²SCAN", "starting_structure": "a calculated one from the Materials Project"}, "ground_state": {"method": "r²SCAN", "program": "our DFT code", "energy_above_hull_meV_per_atom": 0, "magnetic_order_without_4f_moments": "antiferromagnetic"}, "notes_on_the_results": {"notes": ["With 2% less and more volume (steps of 0.02 in ln V), and the shape and atoms relaxed, in the same magnetic order, the pressure changes by +2.03 and −1.87 GPa, which is a bulk modulus of 97.7 GPa. Each 1% of volume changes a by 0.31% and c by 0.38%.", "The integral of the spin density's size, which is 1.14 μB per atom, changes by −2.07% when squeezed and by +1.97% when stretched, so d ln m/d ln V is 1.01."]}, "run_times": {"this_property": ["Our DFT code, r²SCAN relaxation in a fixed cell, 5 runs (26 atoms, 250 k-points, spin-polarised): from 38 s to 57 s (both of those: 3 steps) on 16 vCPUs (AMD EPYC), summing to 3.8 min."]}}